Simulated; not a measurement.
{"formula": "KBaInF6", "space_group": "P-31c", "property": "band gap", "method": {"name": "HSE06, without phonons or spin–orbit coupling, but for the values that name the coupling", "program": "dft"}, "structure": {"cell": {"a": 6.526, "c": 8.8}, "sites": [["K", "2b", 0, 0, 0], ["Ba", "2c", "1/3", "2/3", 0.25], ["In", "2d", "2/3", "1/3", 0.25], ["F", "12i", 0.0614, 0.395, 0.6256]], "relaxed_in": "r²SCAN", "starting_structure": "a calculated one from the Alexandria database"}, "values": {"band_gap_eV": 7.49, "gap_type": "direct", "valence_top_at": "Γ", "conduction_bottom_at": "Γ", "least_direct_gap_eV": 7.49, "band_gap_with_spin_orbit_eV": 7.49}, "ground_state": {"method": "r²SCAN", "program": "dft", "energy_above_hull_meV_per_atom": 85, "band_gap_eV": 6.1, "magnetic_order": "none"}, "notes_on_the_results": {"notes": ["Spin–orbit coupling doesn't change the gap in r²SCAN on this structure, and so is taken not to change HSE06's."], "on_the_method": {"known_error": "In our tests on 19 halides to which it gave over 6 eV, HSE06 was 2 eV narrower than the measured gap on average."}}, "run_times": {"this_property": ["HSE06 single point with band energies (18 atoms, 3×3×3 k-mesh, bands at 5 k-points): 32 s on 16 vCPUs (Intel Xeon).", "r²SCAN+SOC single point with band energies (18 atoms, 48 k-points, with a search for the band edges over many further k-points): 21 s on 16 vCPUs (Intel Xeon).", "Together these used 14 vCPU-minutes.", "Of these, the runs added for a study of the band edges with spin–orbit coupling (methods run: r²SCAN+SOC) used 5.6 vCPU-minutes.", "A calculation may also rest on runs that weren't added for it."]}}